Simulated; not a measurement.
{"formula": "TaAlGe", "space_group": "C2/c", "property": "relaxed structure and formation energy", "method": {"name": "r²SCAN", "program": "dft", "known_error": "On alloys and other crystals with few anions or none in our tests, it missed measured formation enthalpies by 0.05 eV per atom and volumes by 1.5% on average. Its competing phases and elements may have used any of our builds. Put on one zero, their energies agreed within 0.13 meV per atom in nine of ten, but about one magnetic run in fifty ended in another state."}, "notes": ["A learned potential took the relaxation's first steps, and DFT finished it. No distortion of lower symmetry was looked for, except any that an order of spins or orbitals brings, so the crystal may be unstable against one.", "The values with spin–orbit coupling rest on a further run, with no atom moved. All the others leave it out.", "The hull is built from a list of measured and predicted phases of these elements, in the same method. Most of those were relaxed by a learned potential and then loosely by DFT, which in a few left the potential's cell as it was.", "In our tests the cohesive energies of 22 transition metals missed by 0.4 eV per atom on average, and a compound carries its elements' errors in proportion.", "The states at the Fermi level are averaged over about 0.1 eV.", "The formation energy is relative to bcc Ta, fcc Al and diamond Ge."], "structure": {"cell": {"a": 5.069, "b": 8.555, "c": 5.116, "beta": 119.11}, "sites": [["Ta", "4e", 0, 0.1156, 0.25], ["Al", "4e", 0, 0.7769, 0.25], ["Ge", "4e", 0, 0.4467, 0.25]], "relaxed_in": "r²SCAN", "before_relaxation": {"source": "a calculated one from the Alexandria database", "space_group": "C2/c", "cell": {"a": 5.104, "b": 8.607, "c": 5.174, "beta": 119.43}, "sites": [["Ta", "4e", 0, 0.1171, 0.25], ["Al", "4e", 0, 0.7784, 0.25], ["Ge", "4e", 0, 0.4478, 0.25]]}}, "values": {"formation_energy_eV_per_atom": -0.214, "energy_above_hull_meV_per_atom": 99, "cohesive_energy_eV_per_atom": 5.36, "band_gap_eV": 0.0, "states_at_fermi_level_per_eV_per_atom": 0.3, "unenhanced_sommerfeld_coefficient_mJ_per_K2_per_mol_of_atoms": 0.7, "density_g_per_cm3": 9.61, "volume_Å3_per_atom": 16.16, "magnetic_order": "none", "formation_energy_with_spin_orbit_eV_per_atom": -0.215, "band_gap_with_spin_orbit_eV": 0.0, "states_at_fermi_level_with_spin_orbit_per_eV_per_atom": 0.29, "dimensions_of_bonding": 3, "is_polar": false, "nearest_neighbours_Å": {"Al–Al": 2.62, "Ta–Ge": 2.64}, "neighbours": {"Ta": "5 Ge (2 at 2.64, 1 at 2.83 and 2 at 2.92 Å), 5 Al (2 at 2.72, 2 at 2.89 and 1 at 2.90 Å) and 4 Ta (2 at 3.23 and 2 at 3.46 Å)", "Al": "2 Al at 2.62 Å, 5 Ta (2 at 2.72, 2 at 2.89 and 1 at 2.90 Å) and 5 Ge (1 at 2.82, 2 at 2.92 and 2 at 3.19 Å)", "Ge": "5 Ta (2 at 2.64, 1 at 2.83 and 2 at 2.92 Å), 2 Ge at 2.72 Å and 5 Al (1 at 2.82, 2 at 2.92 and 2 at 3.19 Å)"}, "lowest_mixture_of_other_formulas": [{"formula": "TaAl3", "space_group": "I4/mmm", "share_of_atoms": 0.444, "formation_energy_eV_per_atom": -0.369, "structure_is_from": "the Materials Project"}, {"formula": "Ta5Ge3", "space_group": "I4/mcm", "share_of_atoms": 0.356, "formation_energy_eV_per_atom": -0.418, "structure_is_from": "our own calculations"}, {"formula": "Ge", "share_of_atoms": 0.2}], "energy_above_that_mixture_meV_per_atom": 99}, "notes_on_the_results": {"notes": ["Another structure of this formula, one from OQMD in space group Fdd2, lies 82 meV per atom below the crystal. That structure has a formation energy of −0.296 eV per atom and 16.0 Å³ per atom, and is listed with 6 atoms in its primitive cell. On its own mesh of k-points, that structure's gap is zero in r²SCAN.", "No lower state came from starting with parallel spins.", "Its electrons could fill whole bands, but these overlap the next by at least 1.57 eV."]}, "run_times": {"relaxation_and_ground_state": ["The learned potential PET-MAD, first guess at the structure, which DFT may not use (6 atoms): 18 s on 4 vCPUs (Intel Xeon).", "r²SCAN single point, 5 runs (6 atoms): from 8 s (7×7×7 k-mesh, light settings) to 18 s (10×10×10 k-mesh) on 4 vCPUs (Intel Xeon), summing to 58 s.", "r²SCAN relaxation (6 atoms, 360 k-points, 7 steps): 7 s on 16 vCPUs (Intel Xeon).", "r²SCAN single point with band energies (6 atoms, 8×8×8 k-mesh, bands at 631 k-points): 9 s on 16 vCPUs (Intel Xeon).", "r²SCAN single point with density of states (6 atoms, 6×6×6 k-mesh, 12×12×12 k-mesh for the density of states): 6 s on 16 vCPUs (Intel Xeon).", "r²SCAN+SOC single point with density of states (6 atoms, 6×6×6 k-mesh, 12×12×12 k-mesh for the density of states): 21 s on 16 vCPUs (Intel Xeon).", "Together these used 17 vCPU-minutes."]}}